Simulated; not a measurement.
{"conductor": "Ru (hcp)", "boundary": "Σ19 (32-50)[0001] symmetric tilt boundary", "disorientation_deg": 13.2, "series": ["The resistance of grain boundaries in Ru (hcp): symmetric tilt about [0001]", "The resistance of grain boundaries in Ru (hcp): twins by 180° about the boundary's normal", "The resistance of the Σ19 (32-50)[0001] symmetric tilt boundary in hcp conductors"], "method": "Landauer transmission at zero bias between two semi-infinite perfect crystals, from plane-wave PAW DFT in our DFT code, in r²SCAN, PBEsol and LAK (the meta-GGA of Lebeda, Aschebrock and Kümmel), all on one structure. The junction's potential comes from a slab of 205 atoms, with about 15 Å or more of each crystal, k-points that span 38 Å or more, a Gaussian smearing of 0.1 eV and no search for lower electronic states. Each crystal's potential comes from a bulk run of its own. The plane waves fade out smoothly around 450 eV in r²SCAN, 360 eV in PBEsol and 570 eV in LAK. The conductance per area, G, is averaged over the electrons' energies at 300 K, with the atoms at rest, and is summed over 324 inequivalent k-points in r²SCAN, which the program refined. With G₁ and G₂ the perfect crystals' ballistic conductances, the specific resistance is 1/G − (1/G₁ + 1/G₂)/2, a formula that takes the arriving electrons' directions to be randomised. 1 fΩ m² is 10⁻¹⁵ Ω m². In r²SCAN, PBEsol and LAK we left out the program's second self-consistent run, at 300 K and on refined k-points.", "structure_found_by": "The clean boundary is flat, ordered and at 0 K. 4,110 trials on interatomic potentials, ranked by the learned potential PET-MAD, proposed its forms. r²SCAN relaxed the best in a periodic bicrystal, whose boundaries are about 13 Å apart, and this is the lowest that ended soundly, or the simplest that ties with it. It was then set between two perfect crystals at r²SCAN's lattice, which were held at the offset of that bicrystal's grains, and r²SCAN relaxed the 25 Å between them again, in a slab with about 7 Å or more of each.", "tests": "On 15 ordered grain boundaries in 11 conductors, 25 Å of each crystal in the slab changed the resistance by at most 0.5%. Relaxing a region about 10 Å thicker around each of those boundaries changed its resistance by at most 2%. As a second code, SIESTA with TBtrans repeated 200 of our smaller ordered boundaries in PBEsol, on the same structures and by the same formula. Of those, 95 had a guest, and 183 were drawn at random. It gave no result on 2 more. Our DFT code's whole resistance differed from SIESTA's by a median 1.3%, and by at most 20%.", "lab_check": "This method missed its lab check. As a share of what measured polycrystals show for each boundary crossed, which is itself uncertain by up to twofold, the median resistance of clean coincidence boundaries was about 90% in Al, 20% in Cu and 20% in Ni. Against less certain measurements it was about 50% in Au and 80% in Mo. Aluminium's coherent twin resisted 9 times as much as in its one measurement, in each of two programs. Earlier studies by this method missed too, as real boundaries in bulk metals resisted more than the calculated ones.", "doubts": ["Some of these results are doubtful; see the notes after them."], "results": {"r²SCAN": {"specific_resistance_fOhm_m2": 0.409, "conductance_per_fOhm_m2": 0.9185, "perfect_crystal's_ballistic_conductance_per_fOhm_m2": 1.47, "percent_of_channels_reflected": 37.6, "program's_estimate_of_the_k_sum's_error_in_the_conductance_percent": 0.9}, "PBEsol": {"specific_resistance_fOhm_m2": 0.411, "conductance_per_fOhm_m2": 0.9139, "perfect_crystal's_ballistic_conductance_per_fOhm_m2": 1.46, "percent_of_channels_reflected": 37.6, "program's_estimate_of_the_k_sum's_error_in_the_conductance_percent": 0.9}, "LAK": {"specific_resistance_fOhm_m2": 0.41, "conductance_per_fOhm_m2": 0.9181, "perfect_crystal's_ballistic_conductance_per_fOhm_m2": 1.47, "percent_of_channels_reflected": 37.6, "program's_estimate_of_the_k_sum's_error_in_the_conductance_percent": 0.9}}, "range_across_methods_as_percent_of_their_mean": 0.6, "resistivity_that_one_such_boundary_across_a_line_every_10_nm_would_add_uOhm_cm": {"r²SCAN": 4.09, "PBEsol": 4.11, "LAK": 4.1}, "copper_calculated_likewise": {"boundary": "Σ5 (210)[001] symmetric tilt boundary", "specific_resistance_fOhm_m2": {"r²SCAN": 0.142, "PBEsol": 0.14, "LAK": 0.146}, "this_boundary's_over_that": {"r²SCAN": 2.9, "PBEsol": 2.9, "LAK": 2.8}}, "the_boundary": {"about": "In r²SCAN, for the clean boundary in the periodic bicrystal. A bond joins atoms within 3.24 Å. An atom is disturbed if its neighbours lie, as a root mean square, over a tenth of the shortest bond from their places in either grain.", "lattice_constants_A": [2.704, 2.704, 4.262], "energy_J_m2": 1.664, "excess_volume_A3_per_A2": 0.21, "repeat's_area_A2": 50.2, "the_boundary's_plane_is": "no mirror or glide plane", "disturbed_atoms_per_nm2": 19.9, "net_bonds_missing_per_nm2": 6.0, "shortest_distances_A": {"bicrystal": {"Ru–Ru": 2.37}, "bulk": {"Ru–Ru": 2.64}}}, "its_electrons": {"method": "r²SCAN", "percent_reflected_at_0.15_eV_below_the_Fermi_level_at_it_and_0.15_eV_above": [38, 38, 37], "least_and_most_Bader_charge_e": {"between_the_crystals": {"Ru": [-0.03, 0.01]}, "in_the_lower_crystal": {"Ru": 0.0}}}, "structure": {"repeat_in_the_plane_A": [[4.2623, 0.0, 0.0], [0.0, 11.7869, 0.0]], "lower_crystal": {"fills_the_heights_below_A": 0.791, "vectors_A": [[4.2623, 0.0, 0.0], [0.0, 11.7869, 0.0], [0.0, 4.6527, 0.5372]], "atoms_A": [["Ru", 1.066, 0.383, 6.88], ["Ru", 3.197, 1.934, 7.059]]}, "atoms_between_A": [["Ru", 1.066, 8.135, 0.965], ["Ru", 3.197, 9.686, 1.139], ["Ru", 1.066, 1.001, 1.514], ["Ru", 3.197, 2.55, 1.69], ["Ru", 1.066, 5.65, 2.047], ["Ru", 3.197, 7.205, 2.22], ["Ru", 1.066, 10.31, 2.572], ["Ru", 3.197, 0.076, 2.775], ["Ru", 1.066, 3.166, 3.131], ["Ru", 3.197, 4.718, 3.299], ["Ru", 1.066, 7.828, 3.642], ["Ru", 3.197, 9.38, 3.815], ["Ru", 1.066, 0.696, 4.214], ["Ru", 3.197, 2.238, 4.393], ["Ru", 1.066, 5.333, 4.727], ["Ru", 3.197, 6.891, 4.887], ["Ru", 1.066, 10.01, 5.236], ["Ru", 3.197, 11.559, 5.47], ["Ru", 1.066, 2.849, 5.832], ["Ru", 3.197, 4.397, 5.991], ["Ru", 1.066, 7.52, 6.302], ["Ru", 3.197, 9.078, 6.465], ["Ru", 1.066, 0.389, 6.932], ["Ru", 3.197, 1.932, 7.113], ["Ru", 1.066, 5.007, 7.416], ["Ru", 3.197, 6.567, 7.551], ["Ru", 1.066, 9.712, 7.881], ["Ru", 3.197, 11.271, 8.227], ["Ru", 1.066, 2.54, 8.563], ["Ru", 3.197, 4.079, 8.693], ["Ru", 1.066, 7.212, 8.947], ["Ru", 3.197, 8.754, 9.066], ["Ru", 1.066, 0.118, 9.695], ["Ru", 3.197, 1.642, 9.873], ["Ru", 1.066, 4.71, 10.12], ["Ru", 3.197, 6.274, 10.209], ["Ru", 1.066, 9.381, 10.429], ["Ru", 3.197, 10.962, 10.939], ["Ru", 1.066, 2.247, 11.369], ["Ru", 3.197, 3.8, 11.456], ["Ru", 1.066, 6.925, 11.578], ["Ru", 3.197, 8.457, 11.628], ["Ru", 1.066, 11.708, 12.629], ["Ru", 3.197, 1.343, 12.757], ["Ru", 1.066, 4.493, 12.845], ["Ru", 3.197, 6.049, 12.858], ["Ru", 1.066, 9.345, 12.932], ["Ru", 3.197, 8.364, 14.14], ["Ru", 1.066, 6.821, 14.168], ["Ru", 3.197, 3.709, 14.204], ["Ru", 1.066, 2.096, 14.236], ["Ru", 3.197, 10.906, 14.581], ["Ru", 1.066, 9.286, 15.353], ["Ru", 3.197, 6.151, 15.513], ["Ru", 1.066, 4.584, 15.565], ["Ru", 3.197, 1.516, 15.793], ["Ru", 1.066, 0.014, 15.971], ["Ru", 3.197, 8.597, 16.697], ["Ru", 1.066, 7.065, 16.78], ["Ru", 3.197, 3.945, 16.99], ["Ru", 1.066, 2.412, 17.107], ["Ru", 3.197, 11.127, 17.44], ["Ru", 1.066, 9.571, 17.867], ["Ru", 3.197, 6.426, 18.166], ["Ru", 1.066, 4.865, 18.289], ["Ru", 3.197, 1.793, 18.555], ["Ru", 1.066, 0.255, 18.735], ["Ru", 3.197, 8.936, 19.263], ["Ru", 1.066, 7.38, 19.414], ["Ru", 3.197, 4.245, 19.708], ["Ru", 1.066, 2.7, 19.855], ["Ru", 3.197, 11.424, 20.209], ["Ru", 1.066, 9.87, 20.479], ["Ru", 3.197, 6.744, 20.824], ["Ru", 1.066, 5.181, 20.975], ["Ru", 3.197, 2.095, 21.306], ["Ru", 1.066, 0.552, 21.484], ["Ru", 3.197, 9.239, 21.902], ["Ru", 1.066, 7.686, 22.074], ["Ru", 3.197, 4.569, 22.401], ["Ru", 1.066, 3.024, 22.567], ["Ru", 3.197, 11.72, 22.923], ["Ru", 1.066, 10.172, 23.135], ["Ru", 3.197, 7.059, 23.492], ["Ru", 1.066, 5.503, 23.657], ["Ru", 3.197, 2.406, 24.003], ["Ru", 1.066, 0.857, 24.183], ["Ru", 3.197, 9.546, 24.562], ["Ru", 1.066, 7.992, 24.738], ["Ru", 3.197, 4.885, 25.093], ["Ru", 1.066, 3.333, 25.266], ["Ru", 3.197, 0.239, 25.624], ["Ru", 1.066, 10.475, 25.813]], "upper_crystal": {"fills_the_heights_above_A": 25.986, "vectors_A": [[-4.2623, 0.0, 0.0], [0.0, -11.7869, 0.0], [0.0, -4.6527, 0.5372]], "atoms_A": [["Ru", 3.197, 11.404, 20.256], ["Ru", 1.066, 9.853, 20.435]]}}, "notes_on_the_results": {"doubts": ["Few or none of the search's random starts led straight to this form, so a lower one may well exist."]}, "run_times": ["r²SCAN relaxation between two leads, in our DFT code (145 atoms): 259 s on 32 vCPUs (AMD EPYC).", "r²SCAN transmission in our DFT code (205 atoms): 187 s on one H100.", "PBEsol transmission in our DFT code (205 atoms): 196 s on one H100.", "LAK transmission in our DFT code (205 atoms): 186 s on one H100."]}